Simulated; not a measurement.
{"material": "amorphous Ta₅₉Nb₂₂Zr₁₀Ga₉ oxide", "nominal_atomic_percent": {"Ga": 2.68, "Nb": 6.55, "O": 70.24, "Ta": 17.56, "Zr": 2.98}, "how_its_cells_were_made": "The learned potential PET-MAD-S 1.6 cooled 6 melts of about 100 atoms (starting temperature 3900 to 4400 K) at 85 to 98 K/ps, with its pressure corrected to DFT's, to 45% of their starting temperature, and then to 300 K in a few ps. VASP, in r²SCAN+rVV10 without spin, then relaxed each glass's atoms and volume at 0 K. Springs kept the hot anions from pairing. So fast a quench leaves more disorder than a real glass has, and the composition may really crystallise or unmix.", "cell": "Number 3 of 6. One cell's values scatter about the glass's.", "atoms_in_the_cell": {"Ga": 3, "Nb": 6, "O": 68, "Ta": 17, "Zr": 3}, "structure": {"method": "A learned potential's quench, last relaxed in r²SCAN+rVV10 by our DFT code.", "cubic_cell_side_angstrom": 11.362, "positions_angstrom": {"Ga": [[8.51, 5.61, 1.29], [6.71, 8.81, 5.89], [11.27, 2.76, 5.62]], "Nb": [[7.87, 8.32, 10.85], [8.65, 0.66, 4.95], [3.31, 2.26, 6.72], [2.72, 7.59, 3.86], [7.84, 3.04, 10.68], [1.92, 6.62, 9.0]], "O": [[5.45, 3.93, 2.37], [7.7, 8.87, 1.23], [5.72, 1.5, 3.12], [6.89, 7.84, 4.24], [6.68, 1.79, 0.84], [8.36, 4.41, 7.45], [8.51, 0.04, 7.18], [11.3, 3.61, 3.95], [8.23, 1.38, 3.26], [1.94, 2.44, 5.31], [8.32, 6.56, 11.11], [1.04, 6.47, 4.06], [1.6, 4.76, 1.81], [9.47, 2.13, 5.58], [3.85, 1.25, 0.46], [9.38, 1.66, 11.06], [7.29, 10.34, 4.95], [4.15, 9.02, 8.25], [3.54, 5.68, 3.56], [7.9, 4.1, 3.75], [2.3, 2.09, 8.29], [3.47, 7.25, 5.82], [8.47, 6.27, 5.65], [3.58, 9.29, 11.02], [11.03, 4.23, 6.7], [9.09, 4.18, 10.02], [10.09, 10.85, 4.72], [8.17, 8.64, 7.14], [4.46, 8.28, 3.47], [6.11, 7.29, 6.8], [0.37, 5.56, 8.96], [10.5, 11.19, 9.02], [10.08, 5.79, 2.17], [5.82, 10.78, 11.27], [2.37, 7.77, 1.99], [6.0, 10.29, 2.56], [9.08, 9.2, 9.72], [1.59, 7.27, 10.76], [1.83, 7.97, 7.78], [3.2, 5.37, 8.21], [4.02, 3.85, 6.33], [2.92, 2.73, 2.65], [3.93, 1.0, 5.25], [7.19, 6.4, 2.36], [1.18, 0.19, 3.93], [3.81, 0.03, 2.86], [10.74, 2.76, 8.78], [3.88, 6.89, 9.9], [6.72, 1.24, 5.73], [3.79, 0.1, 9.47], [7.41, 2.04, 9.06], [5.15, 7.7, 1.06], [6.24, 10.76, 8.47], [8.2, 3.78, 1.2], [1.93, 9.03, 4.85], [9.28, 6.5, 8.44], [3.67, 3.34, 10.16], [5.8, 5.26, 5.08], [5.97, 5.38, 8.25], [6.36, 4.18, 10.68], [4.85, 9.73, 5.79], [10.9, 9.54, 6.88], [6.27, 8.42, 9.93], [2.19, 10.66, 6.73], [3.87, 5.48, 0.57], [4.95, 1.68, 7.64], [1.17, 1.39, 10.78], [0.22, 0.99, 6.38]], "Ta": [[5.29, 0.49, 1.36], [10.8, 1.36, 9.95], [4.93, 9.91, 9.74], [6.7, 1.0, 7.68], [3.28, 7.56, 0.31], [10.16, 4.61, 8.28], [3.17, 9.07, 6.65], [7.3, 5.82, 4.26], [0.49, 10.75, 5.62], [3.62, 4.5, 2.19], [2.93, 1.63, 10.12], [9.39, 9.89, 7.91], [0.26, 5.15, 3.01], [6.17, 8.34, 2.47], [7.08, 2.82, 2.56], [7.74, 6.19, 7.45], [2.68, 1.27, 3.78]], "Zr": [[5.53, 11.24, 4.46], [4.61, 5.8, 6.68], [4.71, 5.01, 9.91]]}}, "density": {"method": "The volume that VASP's r²SCAN+rVV10 gave after the learned potential's quench.", "known_error": "It was 4% from the measured density (root mean square) in 45 oxide glasses and dense films.", "g_per_cm3": 5.89}, "thermal_conductivity": {"method": "Calculated by the harmonic theory of Allen and Feldman, in r²SCAN+rVV10 without spin, by our plane-wave PAW DFT code. That relaxed the cell's atoms again at its volume, to 0.003 eV/Å, and found its force constants by perturbation theory, at 500 eV and Γ. They were interpolated to 4×4×4 wavevectors, with the long-ranged forces of the Born charges. A mode's diffusivity sums its couplings to the others by the heat flux, and we gave that sum's delta function a Gaussian's standard deviation of 1.1 meV, which is four spacings of the lower half of the modes. The modes have Bose–Einstein statistics, and the structure is frozen at every temperature. Anharmonicity, the long free paths of sound waves, any electrons' heat and a film's interfaces are left out.", "known_error": "It usually reads low, and it failed its check on films. For about 55 bulk oxide glasses at room temperature, it gave a median 0.8 of the measured value, and 0.65 to 1.1 for eight in ten. About a quarter of those were measured as diffusivities, which we multiplied by our own heat capacities. For 19 oxide and nitride films the median was 0.8 too, but that range was 0.5 to 1.6, and it predicted the changes between one laboratory's films no better than assuming none. In–Zn and In–Ga–Zn oxides read 0.45 to 0.75, and no oxide of Hf or Zr could be checked. Other temperatures are nearly unchecked, and the cold values can be much lower still, as Si₃N₄'s was at 100 K.", "at_300_k_w_per_m_k": 0.631, "along_x_y_and_z_at_300_k_w_per_m_k": [0.601, 0.635, 0.658], "by_temperature_w_per_m_k": {"100 K": 0.339, "150 K": 0.452, "200 K": 0.531, "250 K": 0.589, "300 K": 0.631, "400 K": 0.687, "500 K": 0.72, "600 K": 0.741}}, "dielectric_response": {"method": "Perturbation theory in r²SCAN+rVV10 by our DFT code, on a shifted 2×2×2 mesh, with the ions' part from the harmonic modes at Γ. One soft mode can dominate that part in a cell.", "known_error": "These weren't themselves checked against measurements. In 356 oxide cells both constants were a median 2% above those of a method in VASP, whose static constant erred by about 25% against measured oxides. That one was 1.6 to 1.8 times too high for five of nine films with much La or Zr, and only 0.4 to 0.6 of the four highest measured constants, those of Nb₂O₅, SrTa₂O₆, LaLuO₃ and a bismuth borate.", "electronic_dielectric_constant": 3.92, "static_dielectric_constant": 16.2, "mean_born_charges_e": {"Ga": 3.56, "Nb": 5.76, "O": -2.38, "Ta": 5.95, "Zr": 5.22}}, "run_times": ["r²SCAN+rVV10 relaxation, perturbation theory with a field and Allen–Feldman sums in our DFT code (97 atoms): 576 s on 16 vCPUs (AMD EPYC)."]}